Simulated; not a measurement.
{"material": "amorphous Hf₄₂Te₅₈ oxide", "nominal_atomic_percent": {"Hf": 14.0, "O": 66.67, "Te": 19.33}, "how_its_cells_were_made": "The learned potential PET-MAD-S 1.6 cooled 6 melts of about 100 atoms (starting temperature 4000 to 4400 K) at 87 to 97 K/ps, with its pressure corrected to DFT's, to 45% of their starting temperature, and then to 300 K in a few ps. VASP, in r²SCAN+rVV10 without spin, then relaxed each glass's atoms and volume at 0 K. Springs kept the hot anions from pairing. So fast a quench leaves more disorder than a real glass has, and the composition may really crystallise or unmix.", "cell": "Number 4 of 6. One cell's values scatter about the glass's.", "atoms_in_the_cell": {"Hf": 14, "O": 66, "Te": 19}, "structure": {"method": "A learned potential's quench, last relaxed in r²SCAN+rVV10 by our DFT code.", "cubic_cell_side_angstrom": 11.34, "positions_angstrom": {"Hf": [[1.11, 8.22, 8.71], [3.17, 6.11, 6.18], [3.23, 4.9, 9.94], [1.09, 2.41, 9.64], [4.74, 8.39, 3.73], [1.58, 6.91, 1.97], [3.64, 1.23, 8.08], [6.27, 11.05, 1.81], [9.14, 1.66, 9.8], [6.86, 10.49, 9.97], [9.48, 0.23, 1.77], [5.31, 7.23, 8.46], [4.81, 0.26, 5.26], [2.81, 9.24, 6.24]], "O": [[1.83, 1.86, 0.13], [1.49, 10.15, 8.01], [3.71, 10.03, 4.59], [8.47, 0.54, 11.28], [8.02, 0.35, 8.66], [7.29, 6.88, 1.25], [7.98, 10.92, 2.83], [10.55, 2.66, 10.93], [3.02, 8.71, 9.33], [9.57, 2.19, 2.21], [7.33, 9.49, 0.54], [0.03, 6.71, 3.46], [5.11, 9.6, 2.29], [0.22, 6.23, 0.69], [9.04, 5.02, 7.48], [3.17, 0.38, 9.84], [8.97, 8.05, 5.07], [0.61, 1.9, 4.67], [6.72, 5.8, 9.31], [4.87, 5.28, 5.52], [6.51, 1.9, 1.49], [4.36, 3.31, 2.89], [5.01, 3.99, 10.55], [6.8, 0.31, 6.1], [6.75, 4.46, 2.29], [10.75, 7.55, 9.67], [6.67, 6.8, 6.94], [3.8, 10.9, 6.95], [2.92, 5.29, 0.71], [5.36, 0.77, 3.4], [8.56, 9.17, 9.69], [6.13, 6.92, 3.64], [2.07, 7.97, 0.22], [10.47, 11.11, 3.72], [7.84, 9.34, 7.2], [7.66, 3.07, 9.76], [10.61, 9.13, 7.72], [9.46, 2.18, 7.64], [1.56, 6.27, 9.4], [5.8, 8.95, 9.34], [3.05, 7.61, 4.77], [1.64, 7.54, 6.95], [3.7, 7.4, 2.14], [2.55, 5.39, 3.19], [6.22, 9.5, 4.91], [1.53, 1.39, 7.69], [1.1, 10.45, 5.49], [2.68, 10.63, 0.95], [4.25, 7.96, 6.91], [4.41, 6.75, 10.41], [5.61, 0.73, 8.8], [4.99, 1.96, 6.69], [0.11, 3.81, 8.38], [0.86, 8.94, 2.19], [10.02, 9.76, 0.79], [3.18, 1.55, 4.98], [1.3, 4.21, 10.59], [7.58, 4.85, 4.89], [5.49, 11.14, 11.28], [2.99, 3.02, 9.03], [2.2, 4.23, 5.79], [11.06, 0.68, 9.34], [3.87, 5.68, 8.1], [0.22, 0.27, 1.42], [9.11, 8.17, 2.55], [9.3, 4.69, 1.02]], "Te": [[7.66, 6.0, 3.0], [0.95, 0.13, 3.89], [10.51, 8.33, 3.86], [6.56, 5.0, 6.43], [9.08, 8.14, 8.21], [11.27, 5.64, 10.24], [3.45, 0.91, 0.28], [6.19, 2.71, 3.12], [7.98, 9.88, 5.38], [4.15, 5.39, 2.14], [0.73, 10.01, 0.56], [10.62, 3.49, 1.37], [2.27, 3.05, 4.33], [6.81, 1.58, 7.56], [10.24, 3.75, 6.92], [3.84, 8.47, 11.03], [6.82, 4.54, 10.69], [0.15, 0.04, 7.51], [8.69, 8.17, 0.59]]}}, "density": {"method": "The volume that VASP's r²SCAN+rVV10 gave after the learned potential's quench.", "known_error": "It was 4% from the measured density (root mean square) in 45 oxide glasses and dense films.", "g_per_cm3": 6.81}, "thermal_conductivity": {"method": "Calculated by the harmonic theory of Allen and Feldman, in r²SCAN+rVV10 without spin, by our plane-wave PAW DFT code. That relaxed the cell's atoms again at its volume, to 0.003 eV/Å, and found its force constants by perturbation theory, at 500 eV and Γ. They were interpolated to 4×4×4 wavevectors, with the long-ranged forces of the Born charges. A mode's diffusivity sums its couplings to the others by the heat flux, and we gave that sum's delta function a Gaussian's standard deviation of 1 meV, which is four spacings of the lower half of the modes. The modes have Bose–Einstein statistics, and the structure is frozen at every temperature. Anharmonicity, the long free paths of sound waves, any electrons' heat and a film's interfaces are left out.", "known_error": "It usually reads low, and it failed its check on films. For about 55 bulk oxide glasses at room temperature, it gave a median 0.8 of the measured value, and 0.65 to 1.1 for eight in ten. About a quarter of those were measured as diffusivities, which we multiplied by our own heat capacities. For 19 oxide and nitride films the median was 0.8 too, but that range was 0.5 to 1.6, and it predicted the changes between one laboratory's films no better than assuming none. In–Zn and In–Ga–Zn oxides read 0.45 to 0.75, and no oxide of Hf or Zr could be checked. Other temperatures are nearly unchecked, and the cold values can be much lower still, as Si₃N₄'s was at 100 K.", "cautions": ["Some of these results are doubtful; see the notes after them."], "at_300_k_w_per_m_k": 0.573, "along_x_y_and_z_at_300_k_w_per_m_k": [0.582, 0.62, 0.517], "by_temperature_w_per_m_k": {"100 K": 0.308, "150 K": 0.407, "200 K": 0.481, "250 K": 0.534, "300 K": 0.573, "400 K": 0.622, "500 K": 0.65, "600 K": 0.667}, "notes_on_the_results": {"cautions": ["In this cell, some interpolated modes away from Γ are imaginary, and are left out."]}}, "dielectric_response": {"method": "Perturbation theory in r²SCAN+rVV10 by our DFT code, on a shifted 2×2×2 mesh, with the ions' part from the harmonic modes at Γ. One soft mode can dominate that part in a cell.", "known_error": "These weren't themselves checked against measurements. In 356 oxide cells both constants were a median 2% above those of a method in VASP, whose static constant erred by about 25% against measured oxides. That one was 1.6 to 1.8 times too high for five of nine films with much La or Zr, and only 0.4 to 0.6 of the four highest measured constants, those of Nb₂O₅, SrTa₂O₆, LaLuO₃ and a bismuth borate.", "electronic_dielectric_constant": 4.33, "static_dielectric_constant": 20.1, "mean_born_charges_e": {"Hf": 5.13, "O": -2.28, "Te": 4.13}}, "run_times": ["r²SCAN+rVV10 relaxation, perturbation theory with a field and Allen–Feldman sums in our DFT code (99 atoms): 833 s on 16 vCPUs (AMD EPYC)."]}